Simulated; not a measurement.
{"formula": "Sc3SbTe2", "space_group": "Immm", "property": "Raman spectrum", "method": {"name": "harmonic modes at Γ, from force constants by displacements in r²SCAN+rVV10", "program": "The DFT code, with our own scripts for the modes and their symmetries", "known_error": "In our tests on 8 metals, half of 23 measured Raman lines were met within 2.1%, but three were 13 to 15% off."}, "notes": ["Only a few kinds of bond are examined in naming a mode's motion, so it may also stretch others.", "The lines' areas aren't calculated.", "The k-points can move a metal's low modes far: in our tests a denser mesh raised one by half in one metal, and made a large imaginary one real in another.", "The values leave out spin–orbit coupling."], "caution": "Some of these results are doubtful; see the notes after them.", "values": {"lines_allowed_by_symmetry": 6, "strongest_line_cm-1": null, "strongest_line_percent_of_area": null, "strongest_line_efficiency_1e-9_per_cm_per_sr": null, "total_efficiency_1e-9_per_cm_per_sr": null, "lines": [{"frequency_cm-1": 59, "symmetry": "B3g", "kinetic_energy_and_motion": "Te 68%, Sc 32%"}, {"frequency_cm-1": 102, "symmetry": "B2g", "kinetic_energy_and_motion": "Te 87%"}, {"frequency_cm-1": 111, "symmetry": "Ag", "kinetic_energy_and_motion": "Te 81%, Sc 19%"}, {"frequency_cm-1": 173, "symmetry": "B2g", "kinetic_energy_and_motion": "Sc 87%; stretches Sc–Te and Sc–Sb"}, {"frequency_cm-1": 177, "symmetry": "Ag", "kinetic_energy_and_motion": "Sc 81%, Te 19%; stretches Sc–Te"}, {"frequency_cm-1": 206, "symmetry": "B3g", "kinetic_energy_and_motion": "Sc 68%, Te 32%; stretches Sc–Te"}], "optical_modes_by_where_symmetry_allows_them": {"Raman": "2Ag + 2B2g + 2B3g", "infrared": "3B1u + 3B2u + 3B3u"}}, "structure": {"cell": {"a": 4.147, "b": 5.846, "c": 12.47}, "sites": [["Sc", "2a", 0, 0, 0], ["Sc", "4i", 0, 0, 0.3416], ["Sb", "2d", 0.5, 0, 0.5], ["Te", "4j", 0.5, 0, 0.1692]], "relaxed_in": "r²SCAN+rVV10", "starting_structure": "a calculated one from the Alexandria database"}, "ground_state": {"method": "r²SCAN+rVV10", "program": "dft", "energy_above_hull_meV_per_atom": 42, "magnetic_order": "none"}, "notes_on_the_results": {"notes": ["In r²SCAN+rVV10 the crystal has no gap, so any laser would be in resonance.", "A separate calculation of its harmonic spectrum, by frozen waves, found no imaginary mode at its own wavevectors."]}, "run_times": {"this_property": ["r²SCAN+rVV10 finite-difference Γ-point phonons with their ground state (6 atoms, 576 k-points): 3.8 min on 16 vCPUs (AMD EPYC)."]}}